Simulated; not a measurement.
{"formula": "RbPb2CeCl8", "space_group": "P2/m", "property": "magnetic ground state among collinear orders", "method": {"name": "r²SCAN+U (U = 1 eV on Ce)", "program": "dft", "known_error": "On oxides and halides of Ce and uranium we have tested it on only two measured magnets, which are too few to give its error."}, "notes": ["The moments are spins alone, and a site's is that within a sphere whose radius is about 0.4 of its atom's shortest bond.", "The values with spin–orbit coupling rest on a further run, with no atom moved and the spins started along c. All the others leave it out. A small change in Ce's spin doesn't show that the coupling matters little.", "The electrons with a U may settle in several states, and this is the lowest that a search found in this cell. The moment on Ce is the spin alone, without the orbital moment, which opposes the spin and is usually larger.", "In our tests on UO₂, CeO₂ and CeF₃, the gap in r²SCAN+U was about 1 to 3 eV too narrow (against the measured gaps in Chen and Kaltsoyannis, J. Phys. Chem. C 126, 11426, 2022; Lukens et al., Chemical Science, 2023; and Itoh et al., Journal of Luminescence, 2009).", "With spin–orbit coupling a gap in r²SCAN+U is usually too narrow, so it needn't be nearer the real one than the gap without."], "caution": "Some of these results are doubtful; see the notes after them.", "structure": {"cell": {"a": 6.644, "b": 9.047, "c": 6.817, "beta": 90.7}, "sites": [["Rb", "1a", 0, 0, 0], ["Pb", "2l", 0.5, 0.2462, 0.5], ["Ce", "1b", 0, 0.5, 0], ["Cl", "2m", 0.2698, 0, 0.618], ["Cl", "2n", 0.2467, 0.5, 0.6679], ["Cl", "4o", 0.2467, 0.2819, 0.154]], "relaxed_in": "r²SCAN+U (U = 1 eV on Ce)", "starting_structure": "a calculated one from the Alexandria database"}, "values": {"magnetic_order": "ferromagnetic", "kind_of_order_is_decided_in_this_method": false, "net_moment_μB_per_formula_unit": 1.0, "magnetisation_T": 0.028, "site_moments_μB": {"Ce": 0.99}, "with_spin_orbit": {"sizes_of_spin_moments_μB": {"Ce": 0.98}, "net_spin_moment_μB_per_formula_unit": 0.99}, "without_it_on_the_same_k_points": {"sizes_of_spin_moments_μB": {"Ce": 0.99}, "net_spin_moment_μB_per_formula_unit": 1.0}}, "ground_state": {"method": "r²SCAN+U", "program": "dft", "energy_above_hull_meV_per_atom": 65}, "notes_on_the_results": {"notes": ["The lowest orders that were compared lie within 1 meV per magnetic atom of each other, so in this method the crystal would order only below about 10 K, if at all, unless other pairs of spins couple more strongly.", "The magnetic order is undecided, since the lowest states are too close to rank with confidence. One of them has opposed spins and no net moment, and the values are for another.", "This is the lowest state found from nine collinear starts. With the full k-points, and relaxed only where that promised a gain, the best other state, in which the share of Ce–Ce pairs that are opposed is all at 6.64 Å, none at 6.82 Å and none at 9.05 Å, lies within 0.1 meV per Ce of it."]}}